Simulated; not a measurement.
{"formula": "Ba6TeSe2S3", "space_group": "C2/m", "property": "electronic permittivity and Born charges", "method": {"name": "HSE06 perturbation theory, with the ions held, on the structure from r²SCAN+rVV10", "program": "dft", "known_error": "In our tests of HSE06 on 19 crystals without moments, the electronic permittivity was typically 2% from the measured one, and at worst 35% too low."}, "notes": ["The indices and the reflectance, at normal incidence, hold well below the gap and above the vibrations, and the polarisability is by Clausius and Mossotti's relation. A single permittivity is a mean over directions, and the single index and the reflectance follow from the mean electronic permittivity. The principal indices are listed lowest first, and the birefringence is their spread.", "Tensors have x along a and y in the plane of a and b, and a Born tensor is that of the atom at its site's listed position, with a row for each direction of the field. An element's sites are numbered in the structure's order.", "The structure's stability wasn't tested in HSE06.", "The values leave out spin–orbit coupling.", "The remaining notes are on the crystal's structure and ground state.", "The gap in r²SCAN+rVV10 is typically 20 to 30% too narrow, by our tests.", "With spin–orbit coupling a gap in r²SCAN+rVV10 is usually too narrow, so it needn't be nearer the real one than the gap without."], "caution": "Some of these results are doubtful; see the notes after them.", "structure": {"cell": {"a": 20.253, "b": 4.64, "c": 9.302, "beta": 103.38}, "sites": [["Ba", "4i", 0.1656, 0, 0.5872], ["Ba", "4i", 0.1725, 0, 0.0817], ["Ba", "4i", 0.4982, 0, 0.266], ["Te", "2a", 0, 0, 0], ["Se", "4i", 0.3328, 0, 0.6653], ["S", "2c", 0, 0, 0.5], ["S", "4i", 0.3337, 0, 0.1686]], "relaxed_in": "r²SCAN+rVV10", "starting_structure": "a calculated one from the Alexandria database"}, "values": {"electronic_permittivity": 4.62, "refractive_index": 2.15, "principal_refractive_indices": [2.144, 2.15, 2.152], "birefringence": 0.008, "reflectance_below_the_gap": 0.133, "electronic_polarisability_Å3_per_formula_unit": 55.5, "electronic_permittivity_tensor": [[4.6, 0, 0.01], [0, 4.63, 0], [0.01, 0, 4.62]], "born_charges_e": [{"site": "Ba1", "mean": 2.56, "tensor": [[2.55, 0, -0.01], [0, 2.55, 0], [-0.02, 0, 2.58]]}, {"site": "Ba2", "mean": 2.54, "tensor": [[2.61, 0, 0.02], [0, 2.5, 0], [0.03, 0, 2.5]]}, {"site": "Ba3", "mean": 2.54, "tensor": [[2.48, 0, -0.03], [0, 2.58, 0], [-0.03, 0, 2.56]]}, {"site": "Te", "mean": -2.33, "tensor": [[-2.29, 0, 0.01], [0, -2.35, 0], [0.01, 0, -2.34]]}, {"site": "Se", "mean": -2.49, "tensor": [[-2.5, 0, -0.02], [0, -2.49, 0], [-0.02, 0, -2.49]]}, {"site": "S1", "mean": -2.68, "tensor": [[-2.56, 0, 0.06], [0, -2.74, 0], [0.06, 0, -2.74]]}, {"site": "S2", "mean": -2.64, "tensor": [[-2.72, 0, 0], [0, -2.59, 0], [0, 0, -2.62]]}]}, "ground_state": {"method": "r²SCAN+rVV10", "program": "dft", "energy_above_hull_meV_per_atom": 21, "magnetic_order": "none"}, "notes_on_the_results": {"notes": ["Those differ slightly, which adds to the error of any difference between the runs, and can by itself fail a check.", "The field's k-mesh was a little too coarse. So HSE06's response is corrected by two thirds of the change that r²SCAN shows from that mesh to a converged one, since HSE06's electronic permittivity changed by about that share in our tests. Uncorrected, the mean electronic permittivity is 4.54."]}, "run_times": {"this_property": ["HSE06 single point (12 atoms, 15 k-points): 24 s on 16 vCPUs (Intel Xeon).", "HSE06 DFPT permittivity and Born charges with their ground state (12 atoms, 15 k-points): 13 min on 32 vCPUs (Intel Xeon).", "r²SCAN DFPT permittivity and Born charges with their ground state (12 atoms, 15 k-points): 78 s on 16 vCPUs (Intel Xeon).", "r²SCAN DFPT permittivity and Born charges with their ground state (12 atoms, 36 k-points, further k-points of its own for the field's response): 45 s on 16 vCPUs (AMD EPYC).", "Together these used 7.6 vCPU-hours."]}}